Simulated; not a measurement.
{"formula": "C15H15Cl2N3O4", "space_group": "P-1", "property": "relaxed structure and formation energy", "method": {"name": "r²SCAN+rVV10", "program": "dft", "known_error": "On molecular and organic crystals with hydrogen in our tests, none with a Hubbard U, it put 14 formation energies 0.1 eV per atom below their measured enthalpies, and made volumes 5% too small, on average. Its competing phases and elements may have used any of our builds. Put on one zero, their energies agreed within 0.13 meV per atom in nine of ten, but about one magnetic run in fifty ended in another state."}, "notes": ["The hull is built from a list of measured and predicted phases of these elements, in the same method. Most of those were relaxed by a learned potential and then loosely by DFT, which in a few left the potential's cell as it was.", "The formation energy leaves out zero-point energy, which matters with so much hydrogen, and in our tests those of compounds rich in N–H bonds lay 0.06 to 0.19 eV per atom below their measured enthalpies.", "The cohesive energy is relative to free atoms, and not to free molecules.", "An organic compound can lie far above the hull and still keep, since its bonds change only over high barriers.", "The groups are judged by their atoms' distances, and leave out bonds to metals.", "A label such as C1 counts that element's sites, in the structure's order.", "The formation energy is relative to graphite, H₂ molecules, O₂ molecules, N₂ molecules and Cl₂ molecules.", "Our list of phases has no other structure of this formula, so none was compared.", "In a crystal of molecules, the gap in r²SCAN+rVV10 was typically 35 to 45% narrower than by G₀W₀ in our tests."], "caution": "Some of these results are doubtful; see the notes after them.", "values": {"formation_energy_eV_per_atom": -0.244, "energy_above_hull_meV_per_atom": 303, "cohesive_energy_eV_per_atom": 4.84, "band_gap_eV": 3.6, "gap_is_direct": true, "least_direct_gap_eV": 3.6, "density_g_per_cm3": 1.56, "volume_Å3_per_atom": 10.16, "magnetic_order": "none", "covalent_groups_of_non_metals_per_formula_unit": {"C15H15Cl2N3O4": 1}, "dimensions_of_bonding": 0, "is_polar": false, "nearest_neighbours_Å": {"H–N": 1.01, "C–H": 1.08, "C–O": 1.22, "C–N": 1.32, "C–C": 1.38, "C–Cl": 1.73}, "neighbours": {"C1 and C14": "3 H at 1.09 Å and 1 O at 1.43 to 1.44 Å", "C2": "3 H at 1.09 Å and 1 C at 1.52 Å", "C3, C9 and C11": "1 N at 1.33 to 1.37 Å, 1 O at 1.22 to 1.34 Å and 1 C at 1.39 to 1.53 Å", "C4 and C12": "2 C at 1.38 to 1.40 Å (121 to 122° apart) and 1 Cl at 1.73 to 1.74 Å", "C5, C6, C13 and C15": "1 H at 1.08 Å and 2 C at 1.38 to 1.39 Å (C–C–C 115 to 120°)", "C7": "3 N (1 at 1.32, 1 at 1.34 and 1 at 1.39 Å)", "C8": "1 O at 1.35 Å and 2 C at 1.39 and 1.40 Å", "C10": "1 H at 1.10 Å, 1 O at 1.43 Å and 2 C at 1.52 and 1.53 Å", "H1, H2, H3, H4, H5, H6, H8, H9, H10, H11, H12, H13, H14 and H15": "1 C at 1.08 to 1.10 Å", "H7": "1 N at 1.01 Å, facing 1 O at 2.00 Å (N–H···O 110°)", "O1, O2 and O3": "2 C at 1.34 to 1.44 Å (117 to 120° apart)", "O4": "1 C at 1.22 Å", "N1 and N3": "2 C at 1.32 to 1.34 Å (115° apart)", "N2": "1 H at 1.01 Å and 2 C at 1.37 and 1.39 Å (C–N–C 129°)", "Cl1 and Cl2": "1 C at 1.73 to 1.74 Å"}, "lowest_mixture_of_other_formulas": [{"formula": "C", "share_of_atoms": 0.359}, {"formula": "NH4Cl", "space_group": "P-43m", "share_of_atoms": 0.308, "formation_energy_eV_per_atom": -0.706, "structure_is_from": "the Materials Project"}, {"formula": "NH4HCO3", "space_group": "Pccn", "share_of_atoms": 0.256, "formation_energy_eV_per_atom": -0.965, "structure_is_from": "the Materials Project"}, {"formula": "H2O", "space_group": "R-3", "share_of_atoms": 0.077, "formation_energy_eV_per_atom": -1.067, "structure_is_from": "the Materials Project"}], "energy_above_that_mixture_meV_per_atom": 303}, "structure": {"cell": {"a": 8.256, "b": 9.583, "c": 11.783, "alpha": 84.47, "beta": 68.86, "gamma": 65.98}, "sites": [["C", "2i", 0.1065, 0.1932, 0.171], ["C", "2i", 0.1785, 0.5465, 0.5254], ["C", "2i", 0.199, 0.4007, 0.1079], ["C", "2i", 0.2021, 0.0833, 0.6014], ["C", "2i", 0.2159, 0.97, 0.5295], ["C", "2i", 0.239, 0.5182, 0.1357], ["C", "2i", 0.2479, 0.469, 0.9145], ["C", "2i", 0.2665, 0.1978, 0.55], ["C", "2i", 0.2835, 0.6075, 0.0395], ["C", "2i", 0.3044, 0.4246, 0.5847], ["C", "2i", 0.3103, 0.4973, 0.6923], ["C", "2i", 0.2994, 0.9696, 0.4038], ["C", "2i", 0.3562, 0.1911, 0.4241], ["C", "2i", 0.3527, 0.8224, 0.9644], ["C", "2i", 0.3724, 0.077, 0.3513], ["H", "2i", -0.0165, 0.2408, 0.1428], ["H", "2i", 0.0348, 0.6009, 0.591], ["H", "2i", 0.0753, 0.1367, 0.2556], ["H", "2i", 0.1743, 0.4973, 0.4475], ["H", "2i", 0.1664, 0.8823, 0.5712], ["H", "2i", 0.2268, 0.1121, 0.0999], ["H", "2i", 0.2151, 0.3481, 0.7987], ["H", "2i", 0.2365, 0.538, 0.2252], ["H", "2i", 0.2362, 0.6328, 0.4928], ["H", "2i", 0.2138, 0.9049, 0.9653], ["H", "2i", 0.4167, 0.2727, 0.3817], ["H", "2i", 0.4281, 0.8804, 0.9861], ["H", "2i", 0.4505, 0.3745, 0.5201], ["H", "2i", 0.4324, 0.761, 0.8754], ["H", "2i", 0.4415, 0.0723, 0.2536], ["O", "2i", 0.1535, 0.312, 0.1978], ["O", "2i", 0.2377, 0.3061, 0.6292], ["O", "2i", 0.3299, 0.7191, 0.0592], ["O", "2i", 0.3653, 0.6006, 0.6749], ["N", "2i", 0.2055, 0.3723, 0.9977], ["N", "2i", 0.2492, 0.4377, 0.8016], ["N", "2i", 0.2845, 0.5869, 0.929], ["Cl", "2i", 0.1112, 0.0813, 0.7584], ["Cl", "2i", 0.3133, 0.8332, 0.3097]], "relaxed_in": "r²SCAN+rVV10", "before_relaxation": {"source": "a measured one from the Crystallography Open Database", "space_group": "P-1", "cell": {"a": 8.345, "b": 9.944, "c": 11.779, "alpha": 84.58, "beta": 71.7, "gamma": 70.01}, "sites": [["C", "2i", 0.1011, 0.1945, 0.1619], ["C", "2i", 0.1779, 0.5619, 0.5242], ["C", "2i", 0.1937, 0.399, 0.1034], ["C", "2i", 0.1972, 0.1085, 0.5974], ["C", "2i", 0.2258, 0.9931, 0.5288], ["C", "2i", 0.2321, 0.5129, 0.1336], ["C", "2i", 0.2482, 0.468, 0.9125], ["C", "2i", 0.2552, 0.2218, 0.547], ["C", "2i", 0.2777, 0.6009, 0.0421], ["C", "2i", 0.2911, 0.444, 0.5838], ["C", "2i", 0.3096, 0.502, 0.6927], ["C", "2i", 0.315, 0.9901, 0.4087], ["C", "2i", 0.346, 0.2151, 0.427], ["C", "2i", 0.3497, 0.8122, 0.974], ["C", "2i", 0.3771, 0.0987, 0.3586], ["H", "2i", 0.002, 0.2313, 0.13], ["H", "2i", 0.0607, 0.602, 0.5794], ["H", "2i", 0.0691, 0.1412, 0.2327], ["H", "2i", 0.1686, 0.5237, 0.4555], ["H", "2i", 0.1852, 0.918, 0.5633], ["H", "2i", 0.2021, 0.1329, 0.1034], ["H", "2i", 0.2116, 0.3721, 0.793], ["H", "2i", 0.2272, 0.5286, 0.2114], ["H", "2i", 0.2321, 0.6351, 0.4995], ["H", "2i", 0.2384, 0.8688, 0.9607], ["H", "2i", 0.3867, 0.2898, 0.3917], ["H", "2i", 0.4017, 0.8736, 0.997], ["H", "2i", 0.4102, 0.403, 0.5268], ["H", "2i", 0.4299, 0.7611, 0.9017], ["H", "2i", 0.4409, 0.0943, 0.2778], ["O", "2i", 0.1461, 0.3109, 0.1909], ["O", "2i", 0.2128, 0.3329, 0.6236], ["O", "2i", 0.3187, 0.7128, 0.0667], ["O", "2i", 0.3702, 0.5984, 0.6792], ["N", "2i", 0.2012, 0.374, 0.993], ["N", "2i", 0.252, 0.4395, 0.7978], ["N", "2i", 0.2857, 0.5822, 0.9297], ["Cl", "2i", 0.0943, 0.1118, 0.7505], ["Cl", "2i", 0.3502, 0.8466, 0.3196]]}}, "measured": ["Measured at 298 K: a = 8.345 Å, b = 9.944 Å, c = 11.779 Å, α = 84.58°, β = 71.70° and γ = 70.01° (Liu et al., Acta Crystallographica E, 2006; COD 2208457). The relaxed volume is 9.1% smaller. In the measured cell, the relaxed fractional coordinates put the farthest atom 0.43 Å from its measured place."], "notes_on_the_results": {"notes": ["DFT reaches this structure both by itself and after a learned potential has taken the relaxation's first steps. No distortion of lower symmetry was looked for, except any that an order of spins or orbitals brings, so the crystal may be unstable against one.", "The crystal's relaxation moved far from the starting structure.", "Its volume ends 9% smaller than in the measured structure from which it began. The calculation leaves out thermal and zero-point expansion.", "The strongest bonds, judged by their lengths, form separate C₁₅H₁₅O₄N₃Cl₂ groups, and the shortest contact between those is H–O at 2.31 Å. Between atoms other than H it is C–C at 3.14 Å.", "No moments survive from a start with parallel spins.", "The band gap is direct, at the zone-boundary point k = (0, 0, 0.5). Here k is in the reciprocal axes of the conventional cell."]}, "run_times": {"relaxation_and_ground_state": ["The learned potential PET-MAD, first guess at the structure, which DFT may not use (78 atoms): 47 s on 4 vCPUs (Intel Xeon).", "r²SCAN+rVV10 single point, 2 runs (78 atoms, 12 k-points, spin-polarised): 24 to 54 s each on 16 vCPUs (Intel Xeon).", "r²SCAN+rVV10 relaxation, 5 runs (78 atoms): from 24 s (18 k-points, 2 steps) to 82 s (60 k-points, 2 steps) on 16 vCPUs (Intel Xeon), summing to 4.6 min.", "r²SCAN+rVV10 single point with band energies, 2 runs (78 atoms, 18 k-points): 70 s (bands at 45 k-points) and 83 s (bands at 96 k-points) on 16 vCPUs (Intel Xeon).", "Together these used 2.3 vCPU-hours."]}}